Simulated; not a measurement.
{"material": "amorphous Al₀.₇Si₀.₃O₁.₆₅ on InP", "family": "amorphous insulators on silicon, germanium and other cubic channels", "design": {"channel": "InP", "host": "Al", "guest": "Si", "share": 0.3, "nitrogen": 0}, "what": "one periodic stack of amorphous Al₀.₇Si₀.₃O₁.₆₅ and InP(001), with two interfaces", "formula": "Al44In48O116P40Si19", "method": "A stack is periodic, with two abrupt interfaces on InP(001), and has no native oxide, interlayer, hydrogen or fixed charge. Both of the channel's faces end in In. The insulator has just enough extra anions to take the electrons of the faces' cut bonds. The insulator was melted and quenched between the faces by the learned potential PET-MAD, with every mass set to 25 u, under restraints that keep the channel whole, its back bonds free of anions, the anions apart and the film unpolarised. Then r²SCAN relaxed it for up to about eight steps at one k-point, with the channel's inner planes held, and lined up the two sides by the potentials at their atoms. The insulator's edges are medians over 6 cells of the glass alone, which PET-MAD quenched and r²SCAN relaxed. They are from PBE0 with 1/ε∞ of exact exchange, in one snapshot of PET-MAD's zero-point and 300 K vibrations. The channel's edges are HSE06's at r²SCAN's lattice, with the valence edge raised as spin–orbit coupling raises r²SCAN's. The code is our DFT code, but for the channel's lattice and spin–orbit shift and the glass's ε∞, which are VASP's.", "check_against_measurements": {"summary": "This method failed its check, against internal photoemission from one group on 12 channels and photoemission from seven groups on silicon. Between channels, a change in the insulator's conduction edge over the channel's valence edge was 0.68 eV off (root mean square), where 0.5 was allowed and predicting no change gives 0.70. A change of insulator was 0.69 eV off for electrons, against 0.64, and 0.87 for holes, against 0.92. Without silica, both were about twice as far off as predicting no change. Against internal photoemission, the conduction edges of insulators other than silica lay 0.5 eV too low on silicon, on average, and 0.5 eV too high on germanium. Barriers for holes were 0.7 eV too high on average, and Al₂O₃'s and HfO₂'s on silicon 0.9 to 2.3 eV too high. Nine of the alloy channels weren't compared, SiGe among them. The channel's gap, which the barrier for electrons subtracts, is unchecked, as are the density, the permittivity and the bonds.", "properties": {}}, "caveats": ["The potential feels no long-range field, and it sets where the ions near the interface end up, and so the interface's dipole. Melting eight pairs again in r²SCAN moved their mean barriers by up to 0.7 eV, and the standard errors leave that out.", "A stack has a gap if r²SCAN gives it over 0.3 eV at its one k-point. The others are averaged in, and the mean is unsound if they are the majority.", "By our own rule, a cell is partly crystallised if its cations' strongest Bragg peak is over half a perfect crystal's. Glassy ones have 0.15 to 0.4 of it, and some lie between.", "The hybrid's gaps of these glasses can miss those of real films by about 2 eV either way. Silica's is 9.9 eV against a measured 8.9 (Afanas'ev and Stesmans, 2000)."], "against_photoemission": "This very pair wasn't compared. In the check's Al₂O₃ on InP, the insulator's conduction edge over the channel's valence edge is within 0.1 eV of one group's measured value, and the barrier for holes is 1.08 eV above what follows from that group's gap of the insulator. This design may miss by another amount.", "this_stack": {"electron_barrier_ev": 3.961, "hole_barrier_ev": 2.575, "r2scan_gap_at_one_k_point_ev": 1.707}, "mean_of_all_stacks": {"electron_barrier_ev": 3.497, "hole_barrier_ev": 3.041, "percent_with_a_gap": 100.0}, "partly_crystallised": false, "strongest_bragg_peak_of_the_cations": 0.15, "mean_atom_of_the_channel_faces": {"bonds_to_insulator_anions": 2.312, "bonds_to_insulator_cations": 0.375, "bonds_along_the_face": 0.0, "share_with_under_four_bonds": 0.0}, "largest_force_left_ev_angstrom": 0.027, "quench_ps": 13.8, "structure_from_learned_potential": {"lattice_angstrom": [[11.81, 0.0, 0.0], [0.0, 11.81, 0.0], [0.0, 0.0, 34.932]], "sites_fractional": [["In", 0.0278, 0.0416, 0.4081], ["In", 0.265, 0.2571, 0.4262], ["In", 0.0025, 0.488, 0.4073], ["In", 0.2468, 0.7872, 0.4245], ["In", 0.5334, 0.0258, 0.4226], ["In", 0.763, 0.2619, 0.4255], ["In", 0.4903, 0.5084, 0.4164], ["In", 0.7229, 0.7319, 0.4439], ["P", 0.1442, 0.3669, 0.3756], ["P", 0.3862, 0.1298, 0.3821], ["P", 0.127, 0.8819, 0.3752], ["P", 0.3609, 0.6377, 0.3793], ["P", 0.6249, 0.3776, 0.3819], ["P", 0.8669, 0.1388, 0.3763], ["P", 0.6369, 0.8676, 0.3882], ["P", 0.8669, 0.6362, 0.3815], ["In", 0.0036, 0.2551, 0.3358], ["In", 0.2619, 0.0088, 0.3368], ["In", 0.9935, 0.7454, 0.3375], ["In", 0.2551, 0.5054, 0.336], ["In", 0.5039, 0.2552, 0.3378], ["In", 0.7489, 0.995, 0.3393], ["In", 0.5035, 0.7533, 0.3403], ["In", 0.7532, 0.5049, 0.3392], ["P", 0.125, 0.125, 0.2958], ["P", 0.375, 0.375, 0.2958], ["P", 0.125, 0.625, 0.2958], ["P", 0.375, 0.875, 0.2958], ["P", 0.625, 0.125, 0.2958], ["P", 0.875, 0.375, 0.2958], ["P", 0.625, 0.625, 0.2958], ["P", 0.875, 0.875, 0.2958], ["In", 0.0, 0.0, 0.2536], ["In", 0.25, 0.25, 0.2536], ["In", 0.0, 0.5, 0.2536], ["In", 0.25, 0.75, 0.2536], ["In", 0.5, 0.0, 0.2536], ["In", 0.75, 0.25, 0.2536], ["In", 0.5, 0.5, 0.2536], ["In", 0.75, 0.75, 0.2536], ["P", 0.125, 0.375, 0.2113], ["P", 0.375, 0.125, 0.2113], ["P", 0.125, 0.875, 0.2113], ["P", 0.375, 0.625, 0.2113], ["P", 0.625, 0.375, 0.2113], ["P", 0.875, 0.125, 0.2113], ["P", 0.625, 0.875, 0.2113], ["P", 0.875, 0.625, 0.2113], ["In", 0.0, 0.25, 0.169], ["In", 0.25, 0.0, 0.169], ["In", 0.0, 0.75, 0.169], ["In", 0.25, 0.5, 0.169], ["In", 0.5, 0.25, 0.169], ["In", 0.75, 0.0, 0.169], ["In", 0.5, 0.75, 0.169], ["In", 0.75, 0.5, 0.169], ["P", 0.125, 0.125, 0.1268], ["P", 0.375, 0.375, 0.1268], ["P", 0.125, 0.625, 0.1268], ["P", 0.375, 0.875, 0.1268], ["P", 0.625, 0.125, 0.1268], ["P", 0.875, 0.375, 0.1268], ["P", 0.625, 0.625, 0.1268], ["P", 0.875, 0.875, 0.1268], ["In", 0.0059, 0.997, 0.0849], ["In", 0.2477, 0.2539, 0.0848], ["In", 0.9918, 0.5072, 0.0859], ["In", 0.2473, 0.7582, 0.0848], ["In", 0.5021, 0.9981, 0.0854], ["In", 0.7434, 0.2584, 0.0871], ["In", 0.495, 0.5063, 0.0833], ["In", 0.7527, 0.748, 0.0838], ["P", 0.1112, 0.3761, 0.0461], ["P", 0.3917, 0.1389, 0.045], ["P", 0.1323, 0.8817, 0.0393], ["P", 0.3824, 0.6482, 0.042], ["P", 0.6296, 0.3863, 0.0429], ["P", 0.8782, 0.1357, 0.0495], ["P", 0.6255, 0.8737, 0.0419], ["P", 0.882, 0.6331, 0.0395], ["In", 0.9582, 0.2818, 0.0046], ["In", 0.2768, 0.0098, 0.0052], ["In", 0.0145, 0.7509, 0.9942], ["In", 0.23, 0.524, 0.0147], ["In", 0.5307, 0.2437, 0.0013], ["In", 0.7499, 0.015, 0.0098], ["In", 0.5101, 0.7599, 0.9926], ["In", 0.7492, 0.5107, 0.9993], ["O", 0.3791, 0.7665, 0.4575], ["O", 0.9122, 0.9399, 0.9062], ["O", 0.7288, 0.228, 0.8317], ["Al", 0.8667, 0.0417, 0.8705], ["O", 0.4129, 0.4975, 0.6643], ["Si", 0.9363, 0.9729, 0.9521], ["O", 0.752, 0.6963, 0.8074], ["Si", 0.0723, 0.1585, 0.7191], ["O", 0.1802, 0.2439, 0.7228], ["O", 0.6883, 0.565, 0.7418], ["O", 0.6442, 0.4363, 0.65], ["Si", 0.2186, 0.3134, 0.5443], ["O", 0.5647, 0.129, 0.7926], ["Al", 0.1335, 0.1722, 0.4888], ["O", 0.0658, 0.2361, 0.6223], ["O", 0.817, 0.1431, 0.7734], ["O", 0.2272, 0.3712, 0.6537], ["Al", 0.8135, 0.2064, 0.7246], ["O", 0.5488, 0.566, 0.8136], ["O", 0.43, 0.0906, 0.603], ["Al", 0.7004, 0.0856, 0.8035], ["Al", 0.427, 0.6563, 0.8136], ["Si", 0.6144, 0.9054, 0.9028], ["Si", 0.9357, 0.6844, 0.7383], ["O", 0.6123, 0.2242, 0.62], ["O", 0.8352, 0.6289, 0.4732], ["O", 0.0988, 0.1759, 0.4387], ["O", 0.385, 0.3003, 0.6992], ["Al", 0.9982, 0.428, 0.8332], ["Al", 0.9281, 0.204, 0.6037], ["O", 0.842, 0.4491, 0.6053], ["O", 0.849, 0.4103, 0.4361], ["O", 0.3944, 0.5786, 0.4965], ["O", 0.48, 0.3183, 0.948], ["Al", 0.1742, 0.0425, 0.9247], ["O", 0.6561, 0.1392, 0.9784], ["Al", 0.9321, 0.3863, 0.9253], ["Si", 0.128, 0.3636, 0.623], ["Al", 0.8316, 0.5558, 0.8889], ["O", 0.9178, 0.5605, 0.8449], ["Al", 0.1723, 0.252, 0.9376], ["O", 0.3894, 0.9038, 0.9745], ["Al", 0.9179, 0.7896, 0.899], ["O", 0.6478, 0.133, 0.453], ["O", 0.3505, 0.9751, 0.5361], ["Al", 0.5125, 0.2648, 0.9017], ["O", 0.6746, 0.4182, 0.5682], ["Si", 0.4629, 0.6908, 0.4826], ["Si", 0.5466, 0.8597, 0.7727], ["O", 0.6396, 0.6246, 0.9715], ["O", 0.0709, 0.9833, 0.9534], ["O", 0.3651, 0.1607, 0.7576], ["O", 0.9082, 0.5559, 0.7522], ["O", 0.8686, 0.1664, 0.8992], ["O", 0.4139, 0.3109, 0.622], ["O", 0.9547, 0.9655, 0.4557], ["O", 0.4681, 0.9601, 0.7565], ["O", 0.7352, 0.4439, 0.8162], ["O", 0.278, 0.1465, 0.4773], ["Al", 0.386, 0.0438, 0.8694], ["O", 0.8596, 0.0821, 0.9636], ["Al", 0.3087, 0.0059, 0.4873], ["O", 0.858, 0.4667, 0.6804], ["Al", 0.7875, 0.3175, 0.7957], ["O", 0.4062, 0.5251, 0.9328], ["O", 0.89, 0.2187, 0.4798], ["O", 0.0362, 0.2974, 0.9511], ["O", 0.8487, 0.3847, 0.9717], ["O", 0.6606, 0.8222, 0.8705], ["O", 0.2573, 0.1892, 0.5567], ["O", 0.6619, 0.9159, 0.7909], ["O", 0.5084, 0.7739, 0.516], ["Si", 0.8525, 0.955, 0.6141], ["Al", 0.7117, 0.3569, 0.6166], ["Si", 0.9129, 0.5069, 0.6409], ["Si", 0.3997, 0.4407, 0.4933], ["O", 0.8529, 0.4196, 0.5176], ["O", 0.035, 0.7515, 0.9268], ["O", 0.9543, 0.057, 0.6117], ["O", 0.8043, 0.4078, 0.8948], ["O", 0.6972, 0.0074, 0.9128], ["Al", 0.9223, 0.0744, 0.4886], ["Al", 0.5937, 0.3413, 0.5356], ["Al", 0.7105, 0.1435, 0.648], ["O", 0.5551, 0.3792, 0.8708], ["O", 0.9659, 0.531, 0.92], ["O", 0.4807, 0.7882, 0.8049], ["Al", 0.5515, 0.5338, 0.6628], ["O", 0.2773, 0.9674, 0.9001], ["O", 0.7597, 0.815, 0.4986], ["O", 0.209, 0.5923, 0.8999], ["O", 0.2332, 0.1304, 0.9614], ["O", 0.1998, 0.9132, 0.4697], ["Al", 0.6688, 0.1086, 0.5023], ["Al", 0.8014, 0.5015, 0.5603], ["O", 0.4827, 0.9441, 0.8949], ["O", 0.3051, 0.3758, 0.7654], ["O", 0.7059, 0.2498, 0.5175], ["O", 0.3535, 0.4091, 0.9976], ["O", 0.0095, 0.3513, 0.8778], ["Al", 0.0969, 0.0765, 0.6346], ["O", 0.9638, 0.7481, 0.7773], ["O", 0.5666, 0.6403, 0.4545], ["Si", 0.3406, 0.616, 0.9049], ["Al", 0.376, 0.8807, 0.9253], ["Al", 0.7465, 0.9187, 0.5336], ["Si", 0.6741, 0.6874, 0.7169], ["Si", 0.8451, 0.2805, 0.5189], ["O", 0.6618, 0.582, 0.8885], ["O", 0.8913, 0.7977, 0.8498], ["Si", 0.4427, 0.0753, 0.7821], ["O", 0.3208, 0.3873, 0.5252], ["O", 0.9774, 0.1047, 0.8408], ["O", 0.0378, 0.5182, 0.4626], ["Al", 0.2402, 0.4847, 0.7879], ["O", 0.7376, 0.0175, 0.6257], ["O", 0.8167, 0.6916, 0.9154], ["O", 0.6565, 0.2323, 0.9071], ["O", 0.121, 0.2994, 0.5118], ["Al", 0.9608, 0.1592, 0.7932], ["O", 0.7138, 0.1491, 0.6963], ["Al", 0.3042, 0.0631, 0.578], ["Si", 0.3626, 0.37, 0.66], ["O", 0.9042, 0.6399, 0.6356], ["O", 0.3665, 0.403, 0.4487], ["O", 0.0153, 0.7128, 0.703], ["Al", 0.9176, 0.7476, 0.6672], ["Si", 0.486, 0.2127, 0.6005], ["O", 0.7739, 0.3422, 0.7457], ["O", 0.1972, 0.0168, 0.6069], ["Al", 0.7412, 0.8437, 0.8287], ["O", 0.8122, 0.2468, 0.63], ["O", 0.4494, 0.9796, 0.4723], ["Al", 0.0021, 0.206, 0.8772], ["Al", 0.4826, 0.9189, 0.5186], ["O", 0.1189, 0.4694, 0.8122], ["O", 0.9536, 0.2257, 0.712], ["O", 0.3791, 0.0359, 0.8212], ["O", 0.0571, 0.1053, 0.7621], ["O", 0.1241, 0.6124, 0.9776], ["O", 0.002, 0.7938, 0.509], ["Al", 0.6844, 0.5677, 0.7942], ["O", 0.532, 0.4083, 0.4975], ["O", 0.9374, 0.3103, 0.8058], ["O", 0.3111, 0.6076, 0.7917], ["Al", 0.8751, 0.721, 0.5125], ["O", 0.8004, 0.0439, 0.5125], ["O", 0.839, 0.6341, 0.5498], ["O", 0.1718, 0.3876, 0.5801], ["Al", 0.0617, 0.9098, 0.4896], ["O", 0.6094, 0.9911, 0.5288], ["O", 0.8099, 0.7267, 0.7121], ["O", 0.0953, 0.0742, 0.6837], ["O", 0.412, 0.1718, 0.8892], ["O", 0.7753, 0.9954, 0.8368], ["Al", 0.5489, 0.5244, 0.8624], ["O", 0.5992, 0.813, 0.9385], ["O", 0.9036, 0.235, 0.5562], ["O", 0.9023, 0.8749, 0.6466], ["Al", 0.8982, 0.4953, 0.4746], ["Al", 0.0893, 0.612, 0.9279], ["O", 0.613, 0.6578, 0.6777], ["O", 0.0389, 0.4578, 0.6357], ["Al", 0.7027, 0.3253, 0.8691], ["Si", 0.308, 0.269, 0.7368], ["O", 0.1281, 0.16, 0.8987], ["O", 0.3673, 0.7373, 0.9232], ["O", 0.4177, 0.6059, 0.8655], ["Al", 0.8125, 0.4723, 0.726], ["O", 0.595, 0.7727, 0.7401], ["O", 0.5058, 0.2449, 0.5559], ["Si", 0.3715, 0.4047, 0.9524], ["O", 0.828, 0.895, 0.5732], ["O", 0.0581, 0.0559, 0.5097], ["Al", 0.7396, 0.1378, 0.9337], ["Al", 0.9018, 0.685, 0.8166], ["O", 0.2629, 0.3605, 0.9296], ["Al", 0.6705, 0.6837, 0.9258], ["O", 0.888, 0.8761, 0.9804]]}, "structure_after_r2scan": {"lattice_angstrom": [[11.81, 0.0, 0.0], [0.0, 11.81, 0.0], [0.0, 0.0, 34.932]], "sites_fractional": [["In", 0.0162, 0.0277, 0.4073], ["In", 0.2544, 0.2439, 0.4264], ["In", 0.995, 0.4797, 0.4095], ["In", 0.2409, 0.7708, 0.4237], ["In", 0.5222, 0.0131, 0.4228], ["In", 0.7548, 0.2482, 0.4267], ["In", 0.4815, 0.4959, 0.418], ["In", 0.7194, 0.7144, 0.4436], ["P", 0.1374, 0.3615, 0.3767], ["P", 0.3814, 0.1247, 0.3821], ["P", 0.1251, 0.8748, 0.3749], ["P", 0.3565, 0.6267, 0.3792], ["P", 0.6212, 0.3716, 0.383], ["P", 0.8592, 0.1317, 0.376], ["P", 0.6313, 0.8586, 0.3885], ["P", 0.8639, 0.6318, 0.3829], ["In", 0.998, 0.2497, 0.3366], ["In", 0.258, 0.0048, 0.3371], ["In", 0.9896, 0.7416, 0.3376], ["In", 0.2477, 0.4976, 0.336], ["In", 0.5005, 0.2517, 0.3383], ["In", 0.7416, 0.988, 0.3395], ["In", 0.4984, 0.7482, 0.3408], ["In", 0.749, 0.5007, 0.3401], ["P", 0.125, 0.125, 0.2958], ["P", 0.375, 0.375, 0.2958], ["P", 0.125, 0.625, 0.2958], ["P", 0.375, 0.875, 0.2958], ["P", 0.625, 0.125, 0.2958], ["P", 0.875, 0.375, 0.2958], ["P", 0.625, 0.625, 0.2958], ["P", 0.875, 0.875, 0.2958], ["In", 0.0, 0.0, 0.2536], ["In", 0.25, 0.25, 0.2536], ["In", 0.0, 0.5, 0.2536], ["In", 0.25, 0.75, 0.2536], ["In", 0.5, 0.0, 0.2536], ["In", 0.75, 0.25, 0.2536], ["In", 0.5, 0.5, 0.2536], ["In", 0.75, 0.75, 0.2536], ["P", 0.125, 0.375, 0.2113], ["P", 0.375, 0.125, 0.2113], ["P", 0.125, 0.875, 0.2113], ["P", 0.375, 0.625, 0.2113], ["P", 0.625, 0.375, 0.2113], ["P", 0.875, 0.125, 0.2113], ["P", 0.625, 0.875, 0.2113], ["P", 0.875, 0.625, 0.2113], ["In", 0.0, 0.25, 0.169], ["In", 0.25, 0.0, 0.169], ["In", 0.0, 0.75, 0.169], ["In", 0.25, 0.5, 0.169], ["In", 0.5, 0.25, 0.169], ["In", 0.75, 0.0, 0.169], ["In", 0.5, 0.75, 0.169], ["In", 0.75, 0.5, 0.169], ["P", 0.125, 0.125, 0.1268], ["P", 0.375, 0.375, 0.1268], ["P", 0.125, 0.625, 0.1268], ["P", 0.375, 0.875, 0.1268], ["P", 0.625, 0.125, 0.1268], ["P", 0.875, 0.375, 0.1268], ["P", 0.625, 0.625, 0.1268], ["P", 0.875, 0.875, 0.1268], ["In", 0.0078, 0.9942, 0.0845], ["In", 0.2499, 0.2503, 0.0845], ["In", 0.993, 0.5049, 0.0856], ["In", 0.2495, 0.7554, 0.0843], ["In", 0.5025, 0.9962, 0.0853], ["In", 0.7448, 0.2568, 0.0866], ["In", 0.4962, 0.5038, 0.0831], ["In", 0.755, 0.7451, 0.0833], ["P", 0.1116, 0.3715, 0.0458], ["P", 0.3893, 0.1324, 0.0437], ["P", 0.1304, 0.8742, 0.0382], ["P", 0.3827, 0.6428, 0.041], ["P", 0.6273, 0.3808, 0.0417], ["P", 0.8776, 0.1312, 0.0489], ["P", 0.6222, 0.8665, 0.042], ["P", 0.88, 0.6256, 0.0386], ["In", 0.9573, 0.2792, 0.0049], ["In", 0.2784, 0.9972, 0.0042], ["In", 0.0151, 0.7384, 0.9931], ["In", 0.2318, 0.517, 0.0137], ["In", 0.5278, 0.2375, 0.0002], ["In", 0.7447, 0.0099, 0.0111], ["In", 0.5135, 0.7493, 0.9914], ["In", 0.7464, 0.5042, 0.9972], ["O", 0.3771, 0.7555, 0.4557], ["O", 0.8971, 0.9162, 0.9052], ["O", 0.7182, 0.1973, 0.8322], ["Al", 0.8417, 0.0218, 0.8717], ["O", 0.4024, 0.4614, 0.6648], ["Si", 0.925, 0.9491, 0.9508], ["O", 0.7437, 0.6642, 0.8073], ["Si", 0.0581, 0.1207, 0.7184], ["O", 0.1699, 0.2012, 0.7197], ["O", 0.6811, 0.5326, 0.7425], ["O", 0.6329, 0.3991, 0.6514], ["Si", 0.2064, 0.2939, 0.5437], ["O", 0.5545, 0.0964, 0.7916], ["Al", 0.118, 0.1549, 0.4871], ["O", 0.0525, 0.2057, 0.622], ["O", 0.8055, 0.1148, 0.7732], ["O", 0.2179, 0.3354, 0.6522], ["Al", 0.8015, 0.1767, 0.7241], ["O", 0.5396, 0.5356, 0.8122], ["O", 0.4183, 0.0631, 0.6006], ["Al", 0.6898, 0.0564, 0.8032], ["Al", 0.4156, 0.6226, 0.8104], ["Si", 0.6092, 0.8903, 0.9008], ["Si", 0.928, 0.6531, 0.7371], ["O", 0.6018, 0.1938, 0.6182], ["O", 0.8263, 0.6095, 0.4749], ["O", 0.0865, 0.1635, 0.437], ["O", 0.375, 0.2568, 0.6955], ["Al", 0.9904, 0.3983, 0.8314], ["Al", 0.9151, 0.1747, 0.6033], ["O", 0.8328, 0.4182, 0.6054], ["O", 0.8434, 0.3955, 0.4372], ["O", 0.3828, 0.5649, 0.4943], ["O", 0.4687, 0.2982, 0.9462], ["Al", 0.1652, 0.0211, 0.9235], ["O", 0.6482, 0.1264, 0.9775], ["Al", 0.9251, 0.3656, 0.9238], ["Si", 0.1153, 0.3327, 0.6229], ["Al", 0.8277, 0.5336, 0.8877], ["O", 0.912, 0.532, 0.8429], ["Al", 0.1629, 0.2312, 0.9364], ["O", 0.3857, 0.8868, 0.973], ["Al", 0.9124, 0.7681, 0.8967], ["O", 0.6356, 0.1195, 0.4536], ["O", 0.333, 0.9546, 0.535], ["Al", 0.5044, 0.2454, 0.8999], ["O", 0.6625, 0.3955, 0.5693], ["Si", 0.4551, 0.6772, 0.4823], ["Si", 0.5368, 0.8264, 0.7715], ["O", 0.6347, 0.6152, 0.9688], ["O", 0.0596, 0.9625, 0.9511], ["O", 0.3552, 0.1252, 0.7556], ["O", 0.9018, 0.5247, 0.7516], ["O", 0.859, 0.1473, 0.9], ["O", 0.4049, 0.2841, 0.6187], ["O", 0.9415, 0.947, 0.4543], ["O", 0.4592, 0.9275, 0.7552], ["O", 0.7259, 0.4093, 0.8175], ["O", 0.263, 0.1283, 0.4762], ["Al", 0.3773, 0.023, 0.8679], ["O", 0.8455, 0.056, 0.9626], ["Al", 0.2947, 0.9886, 0.4865], ["O", 0.8462, 0.4347, 0.6806], ["Al", 0.7785, 0.283, 0.7954], ["O", 0.3993, 0.5047, 0.9294], ["O", 0.88, 0.1991, 0.4799], ["O", 0.027, 0.2763, 0.9501], ["O", 0.8452, 0.3751, 0.9712], ["O", 0.6551, 0.7976, 0.871], ["O", 0.2488, 0.1707, 0.5561], ["O", 0.6508, 0.8814, 0.7904], ["O", 0.4958, 0.7579, 0.5169], ["Si", 0.8378, 0.9258, 0.6137], ["Al", 0.7014, 0.3272, 0.6166], ["Si", 0.9024, 0.4756, 0.6415], ["Si", 0.387, 0.4265, 0.4938], ["O", 0.8452, 0.3987, 0.5191], ["O", 0.0296, 0.7326, 0.9242], ["O", 0.9397, 0.0273, 0.6109], ["O", 0.7958, 0.3879, 0.8944], ["O", 0.6919, 0.9967, 0.9066], ["Al", 0.9066, 0.053, 0.488], ["Al", 0.5824, 0.3221, 0.5357], ["Al", 0.697, 0.1147, 0.6479], ["O", 0.5445, 0.3589, 0.869], ["O", 0.9621, 0.5097, 0.9183], ["O", 0.4674, 0.7551, 0.8027], ["Al", 0.541, 0.4971, 0.664], ["O", 0.2709, 0.9478, 0.8992], ["O", 0.745, 0.7947, 0.4988], ["O", 0.2018, 0.5758, 0.8983], ["O", 0.224, 0.11, 0.96], ["O", 0.1873, 0.8935, 0.4689], ["Al", 0.6523, 0.0931, 0.5032], ["Al", 0.7902, 0.479, 0.5618], ["O", 0.4772, 0.926, 0.8931], ["O", 0.2929, 0.3395, 0.7605], ["O", 0.6962, 0.2342, 0.5167], ["O", 0.3543, 0.4011, 0.9964], ["O", 0.9999, 0.3257, 0.8765], ["Al", 0.0811, 0.046, 0.634], ["O", 0.9548, 0.7197, 0.7756], ["O", 0.5603, 0.6263, 0.4548], ["Si", 0.3334, 0.598, 0.9026], ["Al", 0.371, 0.8619, 0.924], ["Al", 0.7294, 0.8996, 0.5331], ["Si", 0.6652, 0.6532, 0.7169], ["Si", 0.8355, 0.26, 0.5192], ["O", 0.651, 0.563, 0.8868], ["O", 0.883, 0.7704, 0.8476], ["Si", 0.433, 0.0419, 0.7806], ["O", 0.3069, 0.3735, 0.5257], ["O", 0.9602, 0.0776, 0.8415], ["O", 0.0313, 0.5, 0.4653], ["Al", 0.2315, 0.4473, 0.7844], ["O", 0.7238, 0.9875, 0.6266], ["O", 0.8121, 0.6688, 0.9132], ["O", 0.6484, 0.2176, 0.9062], ["O", 0.1101, 0.2805, 0.511], ["Al", 0.9499, 0.1264, 0.7934], ["O", 0.6998, 0.121, 0.6962], ["Al", 0.2895, 0.0414, 0.5769], ["Si", 0.3532, 0.3346, 0.6581], ["O", 0.8924, 0.6081, 0.6353], ["O", 0.3573, 0.3874, 0.4491], ["O", 0.006, 0.6823, 0.7014], ["Al", 0.906, 0.7167, 0.6666], ["Si", 0.4768, 0.1838, 0.5979], ["O", 0.7642, 0.312, 0.7458], ["O", 0.1832, 0.9937, 0.6056], ["Al", 0.7341, 0.8141, 0.8277], ["O", 0.8002, 0.2164, 0.6301], ["O", 0.4372, 0.9666, 0.4723], ["Al", 0.9909, 0.1799, 0.8766], ["Al", 0.4674, 0.9024, 0.5186], ["O", 0.1121, 0.4334, 0.8095], ["O", 0.9416, 0.1919, 0.7115], ["O", 0.3686, 0.006, 0.82], ["O", 0.0439, 0.0702, 0.7617], ["O", 0.1215, 0.599, 0.9762], ["O", 0.9854, 0.7785, 0.5093], ["Al", 0.6767, 0.5348, 0.7949], ["O", 0.5193, 0.3946, 0.4992], ["O", 0.9285, 0.2793, 0.8048], ["O", 0.3036, 0.5691, 0.7874], ["Al", 0.8606, 0.7025, 0.5146], ["O", 0.7839, 0.0242, 0.5117], ["O", 0.8246, 0.6122, 0.5511], ["O", 0.154, 0.3628, 0.5798], ["Al", 0.0486, 0.8901, 0.4884], ["O", 0.5941, 0.9741, 0.5293], ["O", 0.8006, 0.6928, 0.7114], ["O", 0.0744, 0.0345, 0.6829], ["O", 0.4047, 0.1521, 0.8865], ["O", 0.7665, 0.9657, 0.8349], ["Al", 0.5373, 0.5038, 0.8619], ["O", 0.6001, 0.8049, 0.9381], ["O", 0.8912, 0.2084, 0.5561], ["O", 0.8883, 0.8428, 0.6453], ["Al", 0.8912, 0.4771, 0.4768], ["Al", 0.0829, 0.5936, 0.9267], ["O", 0.604, 0.6205, 0.6779], ["O", 0.0286, 0.4269, 0.6375], ["Al", 0.6942, 0.3086, 0.8665], ["Si", 0.2972, 0.2298, 0.7333], ["O", 0.1201, 0.1391, 0.8974], ["O", 0.3661, 0.7184, 0.9207], ["O", 0.4057, 0.5837, 0.8625], ["Al", 0.8042, 0.4413, 0.7264], ["O", 0.5861, 0.7402, 0.7389], ["O", 0.5006, 0.2152, 0.5532], ["Si", 0.3637, 0.388, 0.9511], ["O", 0.8113, 0.8704, 0.5722], ["O", 0.0444, 0.0372, 0.5081], ["Al", 0.7308, 0.1233, 0.9329], ["Al", 0.8946, 0.6566, 0.8151], ["O", 0.2506, 0.3435, 0.9311], ["Al", 0.6645, 0.6717, 0.9217], ["O", 0.883, 0.8523, 0.9798]]}, "definitions": "The barrier for holes is the channel's valence edge less the insulator's, and that for electrons is the insulator's conduction edge less the channel's. By our own rule, the glass's valence edge passes over one filled level for every 20 anions, which in oxides usually puts it 0.2 to 0.7 eV under the highest, and with nitrogen can put it further. Its conduction edge passes over up to as many empty levels that are spread over fewer than ten atoms.", "run_times": ["r²SCAN and HSE06 on the channel's crystal in our DFT code (8 atoms): 28 s on 16 vCPUs (AMD EPYC).", "melt, quench and vibrations of the glass with PET-MAD, 6 runs (122 atoms): 1,939 to 2,261 s each on 4 vCPUs (AMD EPYC, Intel Xeon).", "r²SCAN relaxation of the glass in our DFT code, 6 runs (122 atoms): 97 to 336 s each on 16 vCPUs (AMD EPYC, Intel Xeon).", "levels of the glass in our DFT code, once with HSE06 and twice with dielectric-dependent PBE0, 6 runs (122 atoms): 254 to 381 s each on 16 vCPUs (Intel Xeon).", "melt and quench of the insulator on the channel with PET-MAD, 10 runs (267 atoms): 795 to 1,652 s each on 16 vCPUs (AMD EPYC, Intel Xeon).", "r²SCAN relaxation of the stack in our DFT code, 10 runs (267 atoms): 190 to 432 s each on 16 vCPUs (AMD EPYC, Intel Xeon)."]}